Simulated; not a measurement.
{"formula": "Li4Cr3Sn5O16", "space_group": "Cm", "property": "relaxed structure and formation energy", "method": {"name": "r²SCAN+U (U = 1 eV on Cr)", "program": "dft", "known_error": "On oxides and halides with a U in our tests, it missed measured formation enthalpies by 0.03 eV per atom and volumes by 1% on average. Its competing phases and elements may have used any of our builds. Put on one zero, their energies agreed within 0.13 meV per atom in nine of ten, but about one magnetic run in fifty ended in another state."}, "notes": ["A learned potential took the relaxation's first steps, and DFT finished it. No distortion of lower symmetry was looked for, except any that an order of spins or orbitals brings, so the crystal may be unstable against one.", "The values with spin–orbit coupling rest on a further run, with no atom moved and the spins started along c. All the others leave it out.", "The hull is built from a list of measured and predicted phases of these elements, in the same method. Most of those were relaxed by a learned potential and then loosely by DFT, which in a few left the potential's cell as it was.", "The energies of the metals with a U, and of O₂, F₂ and Cl₂, each have a shift that is fitted to measured formation enthalpies.", "A label such as Li1 counts that element's sites, in the structure's order.", "The formation energy is relative to bcc Li, Cr's fitted energy, grey Sn and O₂'s fitted energy.", "r²SCAN+U can choose the wrong magnetic order, or give one to a crystal that really has none."], "caution": "Some of these results are doubtful; see the notes after them.", "structure": {"cell": {"a": 10.51, "b": 6.111, "c": 9.788, "beta": 90.27}, "sites": [["Li", "2a", 0, 0, 0], ["Li", "2a", 0.0025, 0, 0.4905], ["Li", "2a", 0.3202, 0, 0.3923], ["Li", "2a", 0.657, 0, 0.9074], ["Cr", "2a", 0.1576, 0, 0.718], ["Cr", "4b", 0.0749, 0.2555, 0.2153], ["Sn", "2a", 0.32, 0, 0.9989], ["Sn", "2a", 0.6488, 0, 0.4879], ["Sn", "2a", 0.8214, 0, 0.2154], ["Sn", "4b", 0.4041, 0.2474, 0.7178], ["O", "2a", 0.1524, 0, 0.1049], ["O", "2a", 0.3179, 0, 0.6067], ["O", "2a", 0.4735, 0, 0.8471], ["O", "2a", 0.5062, 0, 0.3306], ["O", "2a", 0.6528, 0, 0.1095], ["O", "2a", 0.8285, 0, 0.5968], ["O", "2a", 0.9947, 0, 0.3086], ["O", "2a", 0.9939, 0, 0.8176], ["O", "4b", 0.0699, 0.2399, 0.6017], ["O", "4b", 0.2273, 0.2739, 0.3393], ["O", "4b", 0.2491, 0.2235, 0.8475], ["O", "4b", 0.4123, 0.258, 0.0981]], "relaxed_in": "r²SCAN+U (U = 1 eV on Cr)", "before_relaxation": {"source": "a calculated one from the Materials Project", "space_group": "Cm", "cell": {"a": 10.677, "b": 6.206, "c": 9.939, "beta": 90.29}, "sites": [["Li", "2a", 0, 0, 0], ["Li", "2a", 0.0015, 0, 0.491], ["Li", "2a", 0.3227, 0, 0.3927], ["Li", "2a", 0.659, 0, 0.9067], ["Cr", "2a", 0.1601, 0, 0.7171], ["Cr", "4b", 0.0763, 0.2552, 0.2157], ["Sn", "2a", 0.3208, 0, 0.9985], ["Sn", "2a", 0.6505, 0, 0.4881], ["Sn", "2a", 0.8223, 0, 0.2162], ["Sn", "4b", 0.4062, 0.2468, 0.718], ["O", "2a", 0.1535, 0, 0.1052], ["O", "2a", 0.3207, 0, 0.6061], ["O", "2a", 0.4753, 0, 0.8476], ["O", "2a", 0.5081, 0, 0.3327], ["O", "2a", 0.6541, 0, 0.1099], ["O", "2a", 0.8302, 0, 0.5969], ["O", "2a", 0.9961, 0, 0.3086], ["O", "2a", 0.9958, 0, 0.8168], ["O", "4b", 0.0715, 0.2411, 0.601], ["O", "4b", 0.2293, 0.2743, 0.3407], ["O", "4b", 0.2508, 0.2239, 0.8469], ["O", "4b", 0.4134, 0.2581, 0.0988]]}}, "values": {"formation_energy_eV_per_atom": -2.094, "energy_above_hull_meV_per_atom": 63, "band_gap_eV": 0.0, "states_at_fermi_level_per_eV_per_atom": 0.02, "unenhanced_sommerfeld_coefficient_mJ_per_K2_per_mol_of_atoms": 0.05, "density_g_per_cm3": 5.46, "volume_Å3_per_atom": 11.23, "magnetic_order": "antiferromagnetic", "kind_of_order_is_decided_in_this_method": true, "net_moment_μB_per_formula_unit": 0.0, "formation_energy_with_spin_orbit_eV_per_atom": -2.09, "band_gap_with_spin_orbit_eV": 0.0, "states_at_fermi_level_with_spin_orbit_per_eV_per_atom": 0.02, "dimensions_of_bonding": 3, "is_polar": true, "nearest_neighbours_Å": {"Li–O": 1.78, "Cr–O": 1.98, "Sn–O": 2.03}, "neighbours": {"Li1": "4 O (1 at 1.79, 1 at 1.90 and 2 at 1.99 Å) [LiO₄ tetrahedron, uneven bonds, angles 96 to 125°]", "Li2": "4 O (1 at 1.78, 2 at 1.96 and 1 at 2.11 Å) [LiO₄, with angles of 92, 97, 117 and 125°]", "Li3 and Li4": "4 O at 1.98 to 2.10 Å [LiO₄ tetrahedron, angles 105 to 113°]", "Cr1": "6 O at 1.98 to 2.09 Å [CrO₆ octahedron, angles 81 to 96°]", "Cr2": "6 O at 2.00 to 2.07 Å [CrO₆ octahedron, angles 79 to 100°]", "Sn1": "6 O at 2.05 to 2.20 Å [SnO₆ octahedron, angles 78 to 99°]", "Sn2": "6 O at 2.11 to 2.17 Å [SnO₆ octahedron, angles 78 to 98°]", "Sn3 and Sn4": "6 O at 2.03 to 2.10 Å [SnO₆ octahedron, angles 81 to 99°]", "O1, O4 and O5": "1 Li at 1.90 to 2.05 Å, 1 Sn at 2.05 to 2.14 Å and 2 Cr at 2.00 to 2.07 Å", "O2, O9, O10, O11 and O12": "1 Cr at 2.01 to 2.09 Å, 2 Sn at 2.07 to 2.17 Å and 1 Li at 1.96 to 2.10 Å", "O3 and O6": "1 Li at 2.01 to 2.11 Å and 3 Sn at 2.10 to 2.20 Å", "O7": "1 Li at 1.78 Å, 2 Cr at 2.00 Å and 1 Sn at 2.03 Å", "O8": "1 Li at 1.79 Å, 1 Cr at 1.98 Å and 2 Sn at 2.05 Å"}, "shortest_distances_of_other_pairs_Å": {"Li–Cr": 2.74, "Li–Sn": 2.83, "Cr–Cr": 2.99, "Cr–Sn": 2.99, "Sn–Sn": 3.02, "Li–Li": 3.48}, "lowest_mixture_of_other_formulas": [{"formula": "SnO2", "space_group": "P4_2/mnm", "share_of_atoms": 0.455, "formation_energy_eV_per_atom": -1.968, "structure_is_from": "the Materials Project"}, {"formula": "LiCrO2", "space_group": "R-3m", "share_of_atoms": 0.429, "formation_energy_eV_per_atom": -2.41, "structure_is_from": "the Materials Project"}, {"formula": "Li2SnO3", "space_group": "C2/c", "share_of_atoms": 0.107, "formation_energy_eV_per_atom": -2.135}, {"formula": "Sn", "share_of_atoms": 0.009}], "energy_above_that_mixture_meV_per_atom": 63}, "notes_on_the_results": {"notes": ["The states at the Fermi level are averaged over about 0.1 eV. Its bands overlap so little that this average may be what gives it most of them, so they and the Sommerfeld coefficient are only rough.", "Through its 4 O, each Li shares edges with 0 to 2 Cr and 0 to 2 Sn, and corners with 1 to 5 Cr and 4 to 8 Sn. Through its 6 O, Cr1 shares edges with 1 Li and 5 Sn, and corners with 4 Li and 2 Sn. Through its 6 O, Cr2 shares edges with 1 Li, 2 Cr and 3 Sn, and corners with 4 Li and 2 Sn. Through its 6 O, each Sn shares edges with 0 to 1 Li, 1 to 4 Cr and 1 to 3 Sn, and corners with 4 to 6 Li, 0 to 4 Cr and 2 to 4 Sn (Sn–O–Sn 125 to 127°).", "No other structure of this formula was found to lie lower.", "Occupations of the d shells' natural orbitals, out of 1 for each spin, with U = 1 eV on Cr: Cr1, majority 0.99 × 3, 0.53, 0.29 and minority 0.21, 0.18, 0.07, 0.06 × 2; Cr2, majority 0.98 × 3, 0.31 × 2 and minority 0.24, 0.23, 0.09, 0.08, 0.07.", "The electrons with a U may settle in several states, and this is the lowest that a search found in this cell.", "Any gap is under 0.05 eV, as the valence and conduction bands touch or nearly do. They are at most 0.04 eV apart.", "With spin–orbit coupling any gap is at most 0.03 eV.", "The crystal comes out as a metal with its U, which suits insulators: a U favours moments, and an order of charges or orbitals that would open a gap can be missed."]}, "run_times": {"relaxation_and_ground_state": ["The learned potential PET-OMat, first guess at the structure, which DFT may not use (28 atoms): 15 s on 4 vCPUs (Intel Xeon).", "r²SCAN+U single point, 30 runs: from 16 s (28 atoms, 64 k-points, light settings) to 3.9 min (56 atoms, 144 k-points, spin-polarised) on 16 vCPUs, summing to 28 min.", "r²SCAN+U search for the lowest filling of the orbitals, 2 runs (spin-polarised, light settings): 80 s (28 atoms, 9 k-points) and 2.1 min (56 atoms, 6 k-points) on 4 vCPUs (Intel Xeon).", "r²SCAN+U relaxation, 3 runs (spin-polarised): from 3.3 min (56 atoms, 36 k-points, 9 steps) to 4.9 min (28 atoms, 120 k-points, 11 steps) on 16 vCPUs (Intel Xeon), summing to 12 min.", "r²SCAN+U single point with band energies, 2 runs (56 atoms, 144 k-points, spin-polarised): 2.4 min (bands at 25 k-points) and 5.2 min (bands at 87 k-points) on 16 vCPUs (Intel Xeon).", "r²SCAN+U single point with density of states (56 atoms, 36 k-points, 288-point k-mesh for the density of states, spin-polarised): 12 min on 16 vCPUs (Intel Xeon).", "r²SCAN+U+SOC single point with density of states (56 atoms, 36 k-points, 288-point k-mesh for the density of states): 61 min on 16 vCPUs (Intel Xeon).", "r²SCAN+U+SOC single point with band energies (56 atoms, 36 k-points, bands at 12 k-points): 4.0 min on 16 vCPUs (AMD EPYC).", "Together these used 34 vCPU-hours."]}}